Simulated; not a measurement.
{"formula": "Hf2RhIrAs2", "space_group": "Pm", "property": "point defect", "of": {"defect": "S on As's site", "site": ["As", "1b", 0.1244, 0.5, 0.8752]}, "method": {"name": "r²SCAN supercell at one k-point, searched from several starting structures in PBEsol, corrected for its size, and set against HSE06's band edges", "program": "VASP 6.6.1, with our DFT code for the band edges and the permittivity, and pydefect 0.10.1 for the correction"}, "notes": ["Only the nearest neighbours are listed, so longer bonds may be left out.", "The remaining notes are on the crystal's structure and ground state.", "The ground state's band edges weren't searched for again with spin–orbit coupling, so its gap with that may be too wide. The ground state's two gaps alone don't show whether spin–orbit coupling has inverted the bands."], "caution": "The crystal's structure or ground state is in some doubt; see the notes after the results.", "structure": {"cell": {"a": 7.436, "b": 4.293, "c": 14.236, "beta": 100.03}, "sites": [["Hf", "1a", 0, 0, 0], ["Hf", "1a", 0.2478, 0, 0.7499], ["Hf", "1a", 0.4981, 0, 0.5008], ["Hf", "1a", 0.7495, 0, 0.2484], ["Hf", "1b", 0.0023, 0.5, 0.5011], ["Hf", "1b", 0.2491, 0.5, 0.2484], ["Hf", "1b", 0.5, 0.5, 0.0011], ["Hf", "1b", 0.7522, 0.5, 0.7512], ["Rh", "1a", 0.1869, 0, 0.5631], ["Rh", "1a", 0.6876, 0, 0.0611], ["Rh", "1a", 0.9374, 0, 0.8135], ["Rh", "1b", 0.1862, 0.5, 0.0614], ["Ir", "1a", 0.4377, 0, 0.3128], ["Ir", "1b", 0.438, 0.5, 0.8132], ["Ir", "1b", 0.6882, 0.5, 0.5628], ["Ir", "1b", 0.9372, 0.5, 0.3131], ["As", "1a", 0.125, 0, 0.3754], ["As", "1a", 0.3744, 0, 0.124], ["As", "1a", 0.6254, 0, 0.8753], ["As", "1a", 0.8756, 0, 0.6258], ["As", "1b", 0.1244, 0.5, 0.8752], ["As", "1b", 0.3746, 0.5, 0.6255], ["As", "1b", 0.6249, 0.5, 0.3752], ["As", "1b", 0.8745, 0.5, 0.1241]], "relaxed_in": "r²SCAN", "starting_structure": "a calculated one from the Open Quantum Materials Database"}, "values": {"host_band_gap_eV": 0.56, "stable_charges": [1, 0], "transition_levels": [{"charges": "+1/0", "above_valence_band_eV": 0.56, "below_conduction_band_eV": 0.0, "kind": "shallow donor"}], "formation_energy_with_fermi_level_at_valence_band_top_eV": {"+1": 1.38, "0": 1.94}, "formation_energy_with_fermi_level_in_mid_gap_eV": 1.66, "growth_for_these_energies": {"favours_the_defect": "most", "chemical_potentials_from_elements_at_0_K_eV": {"S": -1.99, "As": -0.9}, "in_equilibrium_with": ["solid HfIrAs (structure by analogy)", "solid HfIr₂ from OQMD", "solid HfS₂ from the Materials Project"]}}, "ground_state": {"method": "r²SCAN", "program": "our DFT code", "energy_above_hull_meV_per_atom": 0, "magnetic_order": "none"}, "notes_on_the_results": {"notes": ["Charges from +1 to −1 were calculated, in a supercell of 96 atoms whose images lie 11.4 Å apart. There, at one mean-value k-point, away from Γ, VASP relaxed ten defect structures with PBEsol, and then, with r²SCAN, the best at each charge that the defect held. A relaxation stops, often at its first step in the second functional, once it is predicted to gain under 4 meV more in the first or 8 meV in the second, and that gain is counted. One that runs out of steps may have up to 50 meV left. The size correction (after Kumagai and Oba) uses a static permittivity of 20, from our DFT code's perturbation theory with r²SCAN. That functional gives this crystal a direct gap of only 0.24 eV, so the permittivity is a rough one, from a coarse k-mesh that avoids the points of high symmetry. Of three sites it is on the one that is lowest at a charge of +1, by 0.07 and 0.25 eV in PBEsol. Its other charges were started only there, and on another site its levels may differ. Of the eight sites that As has, only three were calculated.", "Aligned by the mean electrostatic potential, HSE06's valence-band top lies 0.16 eV below r²SCAN's, and its conduction-band bottom 0.18 eV above r²SCAN's, whose gap is 0.22 eV with the supercell's settings. These values leave out spin–orbit coupling, which narrows the ground state's gap by 0.08 eV. Unless it is said below, a deep level stays put while those edges move, so its depth changes by that edge's shift.", "The level (+1/0) is shallow: no deeper state of its electron was found by a search that began in PBEsol, and a hydrogen-like model with a calculated band mass of 0.12 free-electron masses binds it by under 0.01 eV.", "At a charge of +1, it has 3 Rh at 2.59 Å, 1 Ir at 2.64 Å and 6 Hf at 3.01 to 3.06 Å, where As had 3 Rh at 2.62 Å, 1 Ir at 2.63 Å and 6 Hf at 3.01 to 3.04 Å.", "This method can miss carriers that trap themselves on low-spin Co in its oxides, so it may miss one on Ir and Rh here, and a shallow level may in truth be deep. At a charge of −1 the extra electrons spread widely from each of the search's usual starting structures that settled in PBEsol, whose conduction band lies too low. So three distorted starting structures were relaxed again at a k-point where that band lies 0.67 eV higher. None gave a settled structure with those electrons localised in the gap. A DX centre isn't ruled out.", "The remaining notes are on the crystal's structure and ground state.", "In r²SCAN, a gap as narrow as this crystal's is often half the real one, or less."], "on_the_method": {"known_error": "Twenty donors' levels were 0.15 eV from measured ones on average, but the seven deeper than 0.1 eV were 0.4 off and the worst 1.4; formation energies were 0.5 eV off for Schottky and Frenkel pairs, nearly all in halides, and a like calculation of neutral oxygen vacancies was 0.8 eV off."}}, "run_times": {"this_property": ["Our DFT code, r²SCAN single point (24 atoms, 24 k-points): 35 s on 4 vCPUs (AMD EPYC).", "Our DFT code, HSE06 single point with band energies, 2 runs (24 atoms, 40 k-points): 13 min (bands at 5 k-points) and 13 min (bands at 2 k-points) on 32 vCPUs (AMD EPYC).", "Our DFT code, r²SCAN single point with band energies (24 atoms, 40 k-points, bands at 4 k-points): 55 s on 4 vCPUs (AMD EPYC).", "Our DFT code, r²SCAN DFPT permittivity and Born charges with their ground state (24 atoms, 18 k-points): 15 min on 16 vCPUs (AMD EPYC).", "Our DFT code, r²SCAN DFPT Γ-point phonons with their ground state (24 atoms, 18 k-points): 3.0 h on 16 vCPUs (AMD EPYC).", "pydefect, finite-size charge corrections, 9 runs: 2 to 3 s each on 4 vCPUs (AMD EPYC), summing to 25 s.", "Its runs, timed or not, include those on the perfect crystal, and any on an element, but not those behind its hull of competing phases."]}}